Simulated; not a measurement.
{"formula": "YFeAl11", "space_group": "C2/m", "property": "electric field gradients and quadrupole couplings", "method": {"name": "r²SCAN", "program": "dft", "known_error": "In our tests on 74 crystals, none a known magnet or with a U, 83 quadrupole couplings lay typically 10% from the measured ones, but small ones can be far off, and in four salts with nearly degenerate d orbitals Fe's Mössbauer splittings were mostly 1.6 to 3 times too large."}, "notes": ["The gradients are for atoms at rest. Vzz is the tensor's principal value of largest size. A coupling is the size of eQVzz/h, for the isotope's tabulated quadrupole moment Q (Stone, IAEA, INDC(NDS)-0833, 2021). A site's number counts its element's sites in the structure's order.", "The gradients are those of the magnetic state, whose order, uneven filling of the orbitals or slight distortion can give a site a gradient or an asymmetry that the structure's symmetry forbids. Where it makes a site's atoms differ, the largest is given. An NQR line leaves out the hyperfine field of that order, which would split it.", "The remaining notes are on the crystal's structure and ground state.", "r²SCAN puts the magnetic metals Cr, Fe and Co too low in energy beside many of their compounds, so one that has been made can seem unstable, most of all where that element is among its competing phases.", "r²SCAN can give a metal moments that are too large, or that the real one lacks, and can choose the wrong order."], "caution": "Some of these results are doubtful; see the notes after them.", "structure": {"cell": {"a": 5.133, "b": 12.556, "c": 7.049, "beta": 110.1}, "sites": [["Y", "2a", 0, 0, 0], ["Fe", "2d", 0, 0.5, 0.5], ["Al", "2c", 0, 0, 0.5], ["Al", "4e", 0.25, 0.25, 0], ["Al", "8j", 0.1065, 0.3925, 0.2284], ["Al", "8j", 0.1909, 0.1727, 0.3604]], "relaxed_in": "r²SCAN", "starting_structure": "a calculated one from the Alexandria database"}, "values": {"sites": {"Y": {"Vzz_1e21_V_per_m2": -1.41, "asymmetry": 0.96}, "Fe": {"Vzz_1e21_V_per_m2": 1.74, "asymmetry": 0.26}, "Al1": {"Vzz_1e21_V_per_m2": -2.38, "asymmetry": 0.48, "Vzz_axis": "towards a neighbouring Fe", "isotope": "27Al", "quadrupole_coupling_size_MHz": 8.45, "highest_NQR_line_MHz": 2.43}, "Al2": {"Vzz_1e21_V_per_m2": 1.19, "asymmetry": 0.59, "Vzz_axis": "at 82° to its shortest bond (to Al)", "isotope": "27Al", "quadrupole_coupling_size_MHz": 4.23, "highest_NQR_line_MHz": 1.2}, "Al3": {"Vzz_1e21_V_per_m2": 1.89, "asymmetry": 0.73, "Vzz_axis": "at 85° to its shortest bond (to Fe)", "isotope": "27Al", "quadrupole_coupling_size_MHz": 6.68, "highest_NQR_line_MHz": 1.85}, "Al4": {"Vzz_1e21_V_per_m2": -1.48, "asymmetry": 0.85, "Vzz_axis": "at 29° to its shortest bond (to Fe)", "isotope": "27Al", "quadrupole_coupling_size_MHz": 5.25, "highest_NQR_line_MHz": 1.42}}}, "ground_state": {"method": "r²SCAN", "program": "dft", "energy_above_hull_meV_per_atom": 59, "magnetic_order": "antiferromagnetic"}, "notes_on_the_results": {"notes": ["By Löwdin's projections, Al1's p orbital along the axis of Vzz holds 0.84 electrons, and the two across it 0.72 each on average; Al3's p orbital along the axis of Vzz holds 0.69 electrons, and the two across it 0.76 each on average; Al4's p orbital along the axis of Vzz holds 0.77 electrons, and the two across it 0.66 each on average. These counts move charge from anions to cations, so they compare only between sites with like neighbours, and to about 0.03 electron. In our tests an imbalance of under 0.2 electron followed the gradient poorly.", "At Y and Fe, a coarser mesh of k-points may change the gradient by up to a quarter, or by 0.04 × 10²¹ V/m² where it is small.", "Where the asymmetry is near 1, Vzz's sign and axis say little."]}, "run_times": {"this_property": ["r²SCAN single point with electric field gradients, 2 runs (26 atoms, spin-polarised): 25 s (135 k-points) and 54 s (224 k-points) on 16 vCPUs.", "r²SCAN single point (26 atoms, 216 k-points, spin-polarised): 43 s on 16 vCPUs (AMD EPYC).", "Together these used 33 vCPU-minutes."]}}